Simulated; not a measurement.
{"formula": "TlIn2GaF6", "space_group": "R-3", "property": "effective masses", "method": {"name": "r²SCAN without spin–orbit coupling or phonons, as the bare bands' conductivity masses, averaged over each edge's carriers at 300 K", "program": "The DFT code and BoltzTraP2 26.3.1", "known_error": "In our tests against HSE06 with spin–orbit coupling, r²SCAN's mean masses were 8% off for the electrons of 12 semiconductors and 13% off for the holes of nine, which were mostly too light."}, "notes": ["A carrier's mass is the harmonic mean over directions.", "The distance to the next band is the least at one k-point, among the states within 0.1 eV of the edge.", "Spin–orbit coupling on its heavy atoms can change the masses markedly.", "Coordinates of k are in the reciprocal axes of the conventional cell.", "The remaining notes are on the crystal's structure and ground state.", "Without spin–orbit coupling, the gap in r²SCAN of a halide of Tl or Pb is typically about 10% too narrow.", "With spin–orbit coupling a gap in r²SCAN is usually too narrow, so it needn't be nearer the real one than the gap without."], "structure": {"cell": {"a": 6.823, "c": 13.259}, "sites": [["Tl", "3a", 0, 0, 0], ["In", "6c", 0, 0, 0.2617], ["Ga", "3b", 0, 0, 0.5], ["F", "18f", 0.0248, 0.2304, 0.5891]], "relaxed_in": "r²SCAN", "starting_structure": "a calculated one from the Alexandria database"}, "values": {"electron_mass_mₑ": 0.54, "electron_masses_by_direction_mₑ": {"in the ab plane": 0.58, "along c": 0.46}, "electron_density_of_states_mass_mₑ": 1.7, "effective_density_of_conduction_states_at_300_K_per_cm3": 5.7e+19, "conduction_bottom_at": "near k = (0.28, 0.43, 0.53)", "distance_to_the_next_conduction_band_eV": 0.78, "hole_mass_mₑ": 1.9, "hole_masses_by_direction_mₑ": {"in the ab plane": 5.5, "along c": 0.8}, "hole_density_of_states_mass_mₑ": 5.6, "effective_density_of_valence_states_at_300_K_per_cm3": 3.3e+20, "valence_top_at": "near k = (0.01, 0, 0.68)", "distance_to_the_next_valence_band_eV": 0.73}, "ground_state": {"method": "r²SCAN", "program": "dft", "energy_above_hull_meV_per_atom": 42, "magnetic_order": "none"}, "notes_on_the_results": {"notes": ["The remaining notes are on the crystal's structure and ground state.", "The crystal's relaxation began in space group P-1 with 10 atoms in the primitive cell, and ended within 0.03 Å of the higher symmetry of space group R-3."]}, "run_times": {"this_property": ["r²SCAN single point with band energies, 5 runs (10 atoms, 48 k-points): from 5 s (bands at 257 k-points) to 14 s (bands at 320 k-points) on 16 vCPUs, summing to 44 s.", "r²SCAN single point with band energies (10 atoms, 48 k-points, bands at 2 k-points): 11 s on 4 vCPUs (Intel Xeon).", "BoltzTraP2, band interpolation and Boltzmann transport (10 atoms, 4 bands, 661 irreducible k-points): 10 s on 4 vCPUs (AMD EPYC).", "Together these used 13 vCPU-minutes."]}}